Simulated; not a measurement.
{"formula": "CaPa2S6", "space_group": "P-31m", "property": "refractive index and optical absorption", "method": {"name": "r²SCAN+rVV10 by independent particles, moved to HSE06's gap, without excitons, local fields, phonons or spin–orbit coupling", "program": "dft", "known_error": "In our tests on 54 crystals with direct gaps over 1.2 eV, it missed the refractive index measured below the gap by 3% on average, while Abbe numbers were about a quarter too high, and absorption near the edge was often only half the measured."}, "notes": ["If p, d or f levels of Pa form a band edge, spin–orbit coupling mixes them, which can brighten a weak or forbidden transition, though not one that parity forbids. r²SCAN+rVV10 misplaces the f levels of Pa, so the transitions from or to them are unreliable.", "The onsets share the error of HSE06's gap. In our three tests on gaps that end in an empty f level, HSE06 without spin–orbit coupling lay 0 to 1.1 eV above the measured optical gap.", "The remaining notes are on the crystal's structure and ground state.", "Few compounds of Pa have been made, so a missing competing phase is likelier than usual.", "The gap in r²SCAN+rVV10 is typically 20 to 30% too narrow, by our tests.", "With spin–orbit coupling a gap in r²SCAN+rVV10 is usually too narrow, so it needn't be nearer the real one than the gap without."], "caution": "Some of these results are doubtful; see the notes after them.", "structure": {"cell": {"a": 6.893, "c": 5.887}, "sites": [["Ca", "1a", 0, 0, 0], ["Pa", "2d", "1/3", "2/3", 0.5], ["S", "6k", 0.3569, 0, 0.2583]], "relaxed_in": "r²SCAN+rVV10", "starting_structure": "a calculated one from the Alexandria database"}, "values": {"refractive_index_at_long_wavelengths": 2.45, "electronic_permittivity": 5.99, "refractive_index_at_589_nm": 2.65, "refractive_index_at_589_nm_by_polarisation": {"across c": 2.74, "along c": 2.46}, "birefringence_at_long_wavelengths": 0.212, "birefringence_at_589_nm": 0.28, "abbe_number": 8.0, "onset_of_direct_absorption_at_1_per_μm_eV": 2.94, "onset_above_band_gap_eV": 0.18, "onset_of_direct_absorption_at_10_per_μm_eV": 3.08, "direct_absorption_at_589_nm_per_μm": 0, "efficiency_of_an_ideal_solar_cell_0.5_μm_thick_by_direct_absorption_percent": 5.2}, "ground_state": {"method": "r²SCAN+rVV10", "program": "dft", "energy_above_hull_meV_per_atom": 58, "magnetic_order": "none"}, "notes_on_the_results": {"notes": ["Every transition is moved up by 0.87 eV, which makes the least direct gap 2.87 eV, as in HSE06. The band gap in HSE06 is 2.76 eV, and without phonons nothing is absorbed between the two.", "The transition across r²SCAN+rVV10's least direct gap, at A, is weak: its Kane energy 2|p|²/m is 0.03 eV, as a mean over polarisations (0.05 across c and 0.00 along c). That is summed over the 2 transitions within about 0.03 eV of the lowest. The first transition at that point whose mean Kane energy is 1 eV or more lies 1.69 eV higher.", "The polarisations' onsets lie close together: their spread, from where one reaches 1 per μm to where all do, is 0.01 eV.", "Up to 10 eV, the mean ε₂, smoothed by 0.1 eV, has peaks of 6.2 at 4.1 eV, 7.5 at 5.7 eV, 6.3 at 6.8 eV and 5.5 at 8.6 eV.", "Sunlight (AM1.5G) offers 3.4 mA/cm² above the band gap of 2.76 eV, of which a film 500 nm thick on a mirror, with no reflection at its front, absorbs 2.3 by direct transitions. With only the radiative loss of a perfect absorber with that gap, a film's efficiency would be 5.2%.", "Spin–orbit coupling, which is left out, narrows the least direct gap by 0.19 eV, and may move the onsets by as much. The Abbe number would be lower, with the edge so near to blue light."]}, "run_times": {"this_property": ["HSE06 single point with band energies (9 atoms, 4×4×4 k-mesh, bands at 1 k-point): 23 s on 16 vCPUs (AMD EPYC).", "r²SCAN+rVV10 single point with independent-particle optics (9 atoms, 80 k-points, 109 bands, k·p interpolation between the k-points): 51 s on 4 vCPUs (Intel Xeon).", "r²SCAN+rVV10 single point with independent-particle optics (9 atoms, 80 k-points, 1 k-point for the optics, 46 empty bands): 36 s on 4 vCPUs (Intel Xeon).", "Together these used 12 vCPU-minutes."]}}